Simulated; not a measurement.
{"material": "a (100) superlattice of rutile TiO₂ and SnO₂, with 2 and 1 planes of cations in turn, stress-free", "wanted": "its energy against competing phases", "series": ["a (hkl) superlattice of rutile TiO₂ and SnO₂, with 2 and 1 planes of cations in turn, stress-free: the layers' plane changes", "a (100) superlattice of rutile TiO₂ and SnO₂, stress-free: the number of planes of each changes", "a (100) superlattice of rutile TiO₂ and another oxide, with 2 and 1 planes of cations in turn, stress-free: that oxide changes"], "method": "Plane-wave PAW DFT in VASP 6.6.1 (a patched build, r10), at 0 K and without spin, in a neutral periodic cell, Ti₈Sn₄O₂₄. It has a cutoff of 600 eV, mostly the GW potentials, a correction for Pulay stress, and 18 k-points, moved a quarter of a step off Γ. The learned potential PET-MAD searched for distortions from 34 shaken starts, and PBEsol relaxed its lowest 3 minima and went on from the lowest. Each functional relaxed the atoms and the lattice itself, and went on downhill wherever a vibration at Γ was unstable, alone or with a strain, whose stiffness was taken from the learned potential. So only distortions with this cell's period were tried. Each other phase has its own search and relaxations, in a cell and on a k-mesh of its own. HSE06's energies are for the r²SCAN+rVV10 structures, as PBEsol's on a fine k-mesh plus the hybrid's change from it on a coarse one.", "definitions": "A formula unit is that of the undoped host, TiO₂, with its share of any added or missing atoms. Energies have no zero-point or thermal part, and no surfaces. A cell's framework is the bonds of the cations on Ti's sites, up to 1.3 times each one's mean length. The cell counts as its phase while it keeps most of the ideal framework's bonds, gains few others, and keeps roughly its shape, so it may be tilted, distorted, or rebuilt around a dopant. Coordinations are Hoppe's effective ones. Other compounds of these elements, which weren't tried, may lie lower.", "known_errors": ["Against measurements, where the first method is judged by marks that were set beforehand.", "The enthalpy from undoped rutile to anatase, brookite and α-PbO₂-type TiO₂, in r²SCAN+rVV10, PBEsol, the LDA and HSE06: 3 changes are off by 169%, 287%, 240% and 305% of their mean size (mark 50%); the sign is right in 0, 0, 0 and 0 of 3 (mark 100%). That misses.", "No superlattice has a check against measurements.", "No energy of splitting has a check against measurements.", "In four cases, finer k-meshes moved these energies by up to 1.5 meV per formula unit (6% of that difference), and HSE06's by up to 4 meV (1% of that one).", "The learned potential slightly favours polar forms. Of the first 135 cells that were searched again from another seed, two ended lower, by 1 and 4 meV per formula unit. "], "a_formula_unit_could_split_into": {"rutile TiO₂": 0.667, "rutile SnO₂": 0.333}, "its energy over the compounds into which it could split, in meV per formula unit": {"r²SCAN+rVV10": 54.1, "PBEsol": 54.9, "LDA": 60.1, "HSE06": 53.6, "methods_agree_on_the_sign": "yes"}, "each_phase_in_r²SCAN+rVV10": {"rutile": {"space_group": "Pnn2", "a_b_c_A": [4.648, 4.644, 3.035], "volume_per_formula_unit_A3": 32.76, "mean_bond_A_and_coordination": {"Ti": [1.96, 5.9], "Sn": [2.044, 6.0]}, "framework's_bonds": {"ideal": 72, "lost": 0, "new": 0}, "largest_shift_from_an_ideal_site_A": 0.09, "HSE06_gap_eV": 3.6}, "rutile TiO₂": {"space_group": "P4_2/mnm", "a_b_c_A": [4.584, 4.584, 2.951], "volume_per_formula_unit_A3": 31.0, "mean_bond_A_and_coordination": {"Ti": [1.954, 6.0]}, "framework's_bonds": {"ideal": 48, "lost": 0, "new": 0}, "largest_shift_from_an_ideal_site_A": 0.0, "HSE06_gap_eV": 3.4}, "rutile SnO₂": {"space_group": "P4_2/mnm", "a_b_c_A": [4.747, 4.747, 3.201], "volume_per_formula_unit_A3": 36.07, "mean_bond_A_and_coordination": {"Sn": [2.061, 6.0]}, "framework's_bonds": {"ideal": 48, "lost": 0, "new": 0}, "largest_shift_from_an_ideal_site_A": 0.01, "HSE06_gap_eV": 2.91}}, "run_times": ["a search with the learned potential PET-MAD, 3 runs (24 to 36 atoms): 56 to 157 s each on 16 vCPUs (AMD EPYC).", "PBEsol relaxation in VASP, 4 runs (36 atoms): 535 to 1,119 s each on 32 vCPUs (AMD EPYC).", "PBEsol forces on displaced atoms in VASP, 4 runs (36 atoms): 1,327 to 2,465 s each on 32 vCPUs (AMD EPYC, Intel Xeon).", "r²SCAN+rVV10 relaxation in VASP, 2 runs (36 atoms): 1,197 to 2,378 s each on 32 vCPUs (Intel Xeon).", "PBEsol permittivity and Born charges by perturbation theory in VASP, 2 runs (36 atoms): 3,382 to 3,459 s each on 32 vCPUs (AMD EPYC).", "r²SCAN+rVV10 forces on displaced atoms in VASP, 6 runs (36 atoms): 1,105 to 3,195 s each on 32 vCPUs (AMD EPYC, Intel Xeon).", "r²SCAN+rVV10 relaxation under constant forces in VASP (36 atoms): 2,093 s on 32 vCPUs (AMD EPYC).", "r²SCAN+rVV10 levels on a fine mesh in VASP (36 atoms): 536 s on 32 vCPUs (AMD EPYC).", "PBEsol relaxation under constant forces in VASP (36 atoms): 574 s on 32 vCPUs (AMD EPYC).", "PBEsol levels on a fine mesh in VASP, 2 runs (36 atoms): 335 to 348 s each on 32 vCPUs (AMD EPYC).", "LDA relaxation in VASP, 2 runs (36 atoms): 693 to 1,336 s each on 32 vCPUs (AMD EPYC).", "LDA forces on displaced atoms in VASP, 3 runs (36 atoms): 1,398 to 2,044 s each on 32 vCPUs (AMD EPYC).", "LDA permittivity and Born charges by perturbation theory in VASP (36 atoms): 3,046 s on 32 vCPUs (AMD EPYC).", "LDA relaxation under constant forces in VASP (36 atoms): 735 s on 32 vCPUs (Intel Xeon).", "LDA levels on a fine mesh in VASP (36 atoms): 396 s on 32 vCPUs (AMD EPYC).", "HSE06 single point in VASP, 3 runs (24 to 36 atoms): 648 to 1,725 s each on 32 vCPUs (AMD EPYC, Intel Xeon).", "dielectric-dependent hybrid single point in VASP (36 atoms): 1,788 s on 32 vCPUs (AMD EPYC).", "PBEsol relaxation in VASP, 6 runs (24 atoms): 154 to 585 s each on 16 vCPUs (AMD EPYC, Intel Xeon).", "PBEsol forces on displaced atoms in VASP, 9 runs (24 atoms): 512 to 931 s each on 16 vCPUs (AMD EPYC, Intel Xeon).", "r²SCAN+rVV10 relaxation in VASP, 3 runs (24 atoms): 811 to 1,492 s each on 16 vCPUs (AMD EPYC).", "PBEsol permittivity and Born charges by perturbation theory in VASP, 2 runs (24 atoms): 1,226 to 1,533 s each on 16 vCPUs (AMD EPYC).", "r²SCAN+rVV10 forces on displaced atoms in VASP, 4 runs (24 atoms): 730 to 854 s each on 16 vCPUs (Intel Xeon).", "LDA relaxation in VASP, 2 runs (24 atoms): 320 to 877 s each on 16 vCPUs (AMD EPYC).", "LDA forces on displaced atoms in VASP, 2 runs (24 atoms): 286 to 532 s each on 16 vCPUs (AMD EPYC, Intel Xeon).", "PBEsol levels on a fine mesh in VASP, 2 runs (24 atoms): 229 to 295 s each on 16 vCPUs (AMD EPYC, Intel Xeon)."]}